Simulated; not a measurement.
{"formula": "Rb2Cu2MnCl6", "space_group": "C2/m", "property": "altermagnetism and spin splitting", "method": {"name": "r²SCAN+U+rVV10 (U = 1.7 eV on Mn)", "program": "dft", "known_error": "Its classing of a given order agreed with a second analysis for all 137 antiferromagnets in our tests, so it is as sure as the calculated order and structure."}, "notes": ["The remaining notes are on the crystal's structure and ground state.", "r²SCAN binds monovalent Cu in halides too weakly against divalent Cu and the metal, by 0.3 to 0.5 eV for each Cu atom in our tests against measurement. So it makes the real CuCl, CuBr and CuI unstable, and halides with less Cu too stable.", "In our tests on five chlorides and bromides, the gap in r²SCAN with a U was up to 1.5 eV too narrow.", "r²SCAN+U+rVV10 can choose the wrong magnetic order, or give one to a crystal that really has none."], "structure": {"cell": {"a": 12.502, "b": 7.17, "c": 7.198, "beta": 121.27}, "sites": [["Rb", "4i", 0.2349, 0, 0.7126], ["Cu", "4i", 0.4397, 0, 0.2884], ["Mn", "2a", 0, 0, 0], ["Cl", "4i", 0.2376, 0, 0.1797], ["Cl", "8j", 0.0334, 0.2398, 0.2807]], "relaxed_in": "r²SCAN+U+rVV10 (U = 1.7 eV on Mn)", "starting_structure": "a calculated one from the Alexandria database"}, "values": {"is_altermagnet": false, "largest_spin_moment_within_a_sphere_μB": 4.46}, "ground_state": {"method": "r²SCAN+U+rVV10", "program": "dft", "energy_above_hull_meV_per_atom": 42, "magnetic_order": "antiferromagnetic"}, "notes_on_the_results": {"notes": ["In the calculated order, spins are opposed in all of the Mn–Mn pairs at 7.17 Å and in 2/3 at 7.20 Å. The real crystal's pattern can be another.", "It isn't an altermagnet, since a translation takes one spin's atoms to the other's, which makes the two spins' bands the same at every k-point. None of the orders that were searched is one."]}}